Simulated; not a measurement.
{"formula": "LiOsWO6", "space_group": "P4_2nm", "property": "refractive index and optical absorption", "method": {"name": "r²SCAN by independent particles, moved to HSE06's gap, without excitons, local fields, phonons or spin–orbit coupling", "program": "dft", "known_error": "We have no test on magnets, and in our tests on 54 other crystals with direct gaps over 1.2 eV, it missed the refractive index measured below the gap by 3% on average."}, "notes": ["Spin–orbit coupling, which is left out, may change the gap and this spectrum.", "The onsets share the error of HSE06's gap. In our one test on a magnet of a 4d or 5d metal HSE06's gap was about 2 eV wider than the measured one, and in 44 magnetic insulators of 3d metals it missed by 0.7 eV on average.", "The remaining notes are on the crystal's structure and ground state.", "The magnetic orders were compared without spin–orbit coupling, which is strong on Os, and can change which is lowest.", "r²SCAN can choose the wrong magnetic order, or give one to a crystal that really has none."], "caution": "Some of these results are doubtful; see the notes after them.", "values": {"refractive_index_at_long_wavelengths": 2.83, "electronic_permittivity": 8.0, "refractive_index_at_589_nm": 4.21, "refractive_index_at_589_nm_by_polarisation": {"across c": 4.23, "along c": 4.18}, "birefringence_at_long_wavelengths": 0.038, "birefringence_at_589_nm": 0.053, "abbe_number": null, "onset_of_direct_absorption_at_1_per_μm_eV": 2.07, "onset_above_band_gap_eV": 0.2, "onset_of_direct_absorption_at_10_per_μm_eV": 2.13, "direct_absorption_at_589_nm_per_μm": 6.7, "efficiency_of_an_ideal_solar_cell_0.5_μm_thick_by_direct_absorption_percent": 18.8}, "structure": {"cell": {"a": 4.692, "c": 8.881}, "sites": [["Li", "2a", 0, 0, 0], ["Os", "2a", 0, 0, 0.3262], ["W", "2a", 0, 0, 0.6696], ["O", "4c", 0.1832, 0.1832, 0.498], ["O", "4c", 0.2097, 0.2097, 0.1772], ["O", "4c", 0.208, 0.208, 0.8133]], "relaxed_in": "r²SCAN", "starting_structure": "a calculated one from the Alexandria database"}, "ground_state": {"method": "r²SCAN", "program": "dft", "energy_above_hull_meV_per_atom": 38, "magnetic_order": "antiferromagnetic"}, "notes_on_the_results": {"notes": ["Every transition is moved up by 1.05 eV, which makes the least direct gap 2.07 eV, as in HSE06. The band gap in HSE06 is 1.86 eV, and without phonons nothing is absorbed between the two.", "The transition across r²SCAN's least direct gap is weak: its Kane energy 2|p|²/m is 0.04 eV, as a mean over polarisations (0.02 across c and 0.07 along c). The first transition at that point whose mean Kane energy is 1 eV or more lies 2.55 eV higher. But absorption is strong just above that gap, so the transition across the least direct gap doesn't describe the edge.", "Up to 9 eV, the mean ε₂, smoothed by 0.1 eV, has peaks of 11 at 2.5 eV, 11 at 4.4 eV and 6.8 at 6.2 eV.", "Light of 589 nm lies above the direct gap, so the index there is the real part of a complex one, which we haven't tested and which can change fast with the wavelength. The mean index doesn't rise from 656 nm to 486, where it is 3.45 and 3.19, so it has no Abbe number.", "Sunlight (AM1.5G) offers 17.9 mA/cm² above the band gap of 1.86 eV, of which a film 500 nm thick on a mirror, with no reflection at its front, absorbs 13.1 by direct transitions. With only the radiative loss of a perfect absorber with that gap, a film's efficiency would be 18.8%. That is as uncertain as the absorption near the edge.", "The shift exceeds the gap that it corrects, so the strength of the absorption near the edge is uncertain. Where that absorption is strong, the index is uncertain too, even at long wavelengths. In a magnet one shift for all transitions is crude, and those within an ion's own shell, which colour many such crystals, are missing. If p, d or f levels of Os and W form a band edge, spin–orbit coupling mixes them, which can brighten a weak or forbidden transition, though not one that parity forbids.", "The remaining notes are on the crystal's structure and ground state.", "Without a U, the gap in r²SCAN of a compound with moments on an open d shell can be several times too narrow."]}, "run_times": {"this_property": ["HSE06 single point with band energies (36 atoms, 32 k-points, bands at 4 k-points, spin-polarised): 86 s on 16 vCPUs (Intel Xeon).", "r²SCAN single point with independent-particle optics (36 atoms, 128 k-points, 270 bands, k·p interpolation between the k-points, spin-polarised): 3.5 min on 16 vCPUs (Intel Xeon).", "r²SCAN single point with independent-particle optics (36 atoms, 128 k-points, 1 k-point for the optics, 84 empty bands, spin-polarised): 57 s on 16 vCPUs (Intel Xeon).", "Together these used 94 vCPU-minutes."]}}